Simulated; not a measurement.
{"formula": "Ca2Pd3Si2", "space_group": "C2/m", "property": "optical response and colour of a metal", "method": {"name": "r²SCAN", "program": "dft", "known_error": "In our tests on 21 metals, its reflectance near 633 nm missed the measured one by 4 percentage points in the median, but by 19 to 28 in copper, TiN and AuAl₂, and in an earlier test by 38 in VN."}, "notes": ["The spectrum is that of independent particles, without local fields or spin–orbit coupling. The free electrons' damping isn't calculated, but taken as 0.1 eV. The transitions between bands are smeared by 0.1 eV, and their lifetimes, which would smooth peaks and dips, are left out.", "A reflectance is a flat surface's at normal incidence, and the colour is that of its mirror reflection in daylight. They and ε are means over polarisations. The film is free-standing and has that mean ε, and the sunlight is AM1.5G. The sphere is far smaller than the wavelength, and a value for a range is a mean over photon energy.", "The lowest plasmon is taken as the first energy at which ε₁ rises through zero with an ε₂ under 2, or under 5 if that zero is sharp. The strongest peak of energy loss can lie far higher. Over 8 eV ε₁ often grazes zero, so the plasmon can be many eV wide, and another zero could have counted. Its energy hasn't been tested against measurement."], "structure": {"cell": {"a": 10.783, "b": 3.857, "c": 7.06, "beta": 114.74}, "sites": [["Ca", "4i", 0.3704, 0, 0.2322], ["Pd", "2a", 0, 0, 0], ["Pd", "4i", 0.145, 0, 0.428], ["Si", "4i", 0.3529, 0, 0.7735]], "relaxed_in": "r²SCAN", "starting_structure": "a calculated one from the Alexandria database"}, "values": {"unscreened_plasma_energy_of_free_electrons_eV": 3.59, "least_unscreened_plasma_energy_over_polarisations_eV": 1.15, "polarisation_of_plasmon_and_onset": "in the direction in which the crystal conducts best", "lowest_plasmon_eV": 14.49, "interband_onset_eV": null, "reflectance_percent": {"450 nm": 39, "550 nm": 45, "633 nm": 53, "650 nm": 55}, "permittivity_at_633_nm": {"ε1": -4.1, "ε2": 11}, "interband_ε2": {"0.5 eV": 34, "0.75 eV": 47, "1 eV": 38, "1.25 eV": 28, "1.5 eV": 21, "2 eV": 10, "3 eV": 10, "5 eV": 5.5}, "plasmonic_quality_−ε1/ε2_at_633_nm": 0.39, "colour_CIELAB": {"L*": 74, "a*": 5, "b*": 7, "C*": 8}, "sunlight_absorbed_by_an_opaque_piece_percent": 43, "daylight_through_a_10_nm_film_percent": 42, "width_of_hyperbolic_range_eV": 0.25, "absorption_of_a_small_sphere_in_water_um2_per_um3": {"400 to 700 nm": 23, "700 to 1350 nm": 5.4}, "mean_interband_ε2_from_800_to_2500_nm": 35}, "ground_state": {"method": "r²SCAN", "program": "dft", "energy_above_hull_meV_per_atom": 66, "magnetic_order": "none"}, "notes_on_the_results": {"notes": ["The free electrons' plasma energy is 3.59 eV (5.4 along b, 2.9 at 39° from c and 1.1 at 14° from a). The plasmon is given for light polarised in the direction in which the crystal conducts best. That polarisation's ε₁ first rises through zero at 6.54 eV, but with an ε₂ of 3.5 that is too damped to count as a plasmon. With such a loss a zero counts only if its width is under a fifth of its energy, and this one's width is 5.21 eV. The lowest zero that is sharp, or has little loss, is the plasmon at 14.49 eV.", "Up to 8 eV, the mean ε₂ of the transitions between bands has a local peak of 47 at 0.8 eV. For light polarised in the direction in which the crystal conducts best, the ε₂ of the transitions between bands is already over 1 at 0.3 eV, the lowest energy that is looked at, so no onset is given. A clear window, in which it stays under 1 just above the plasmon, is looked for only where the plasmon lies under 5 eV.", "At 633 nm, by axis, ε is −9.4 + 11i along b, −2.9 + 8.4i nearly perpendicular to the bc plane and −0.08 + 13i at 3° from c. Depending on the polarisation, the reflectance runs from 47 to 66%, a contrast of 19 points.", "The absorption of a small sphere of it in water has no strong, clear peak between 0.5 and 5 eV, but rises to 71 μm² per μm³ by 5 eV. The sphere's plasmon needs ε₁ near −3.5 and a small ε₂.", "From 0.3 eV, the lowest energy that is looked at, to 0.55 eV the crystal is hyperbolic: ε₁ is negative for one polarisation and positive for another, and in both larger in size than ε₂. The loss matters least at 0.35 eV, where ε is −180 + 107i along b and 32 + 22i at 4° from a. Its upper end is set by the negative ε₁, and just beyond it ε is −54 + 55i along b."]}, "run_times": {"this_property": ["r²SCAN single point with independent-particle optics (7 atoms, 450 k-points, 108 bands, k·p interpolation between the k-points): 1.7 min on 4 vCPUs (AMD EPYC)."]}}